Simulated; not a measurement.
{"material": "amorphous Al₀.₉Pr₀.₁O₁.₅ on 4H-SiC", "family": "amorphous insulators on GaN and silicon carbide", "design": {"channel": "4H-SiC", "host": "Al", "guest": "Pr", "share": 0.1, "nitrogen": 0}, "what": "one cell of amorphous Al₀.₉Pr₀.₁O₁.₅", "formula": "Al43Pr5O72", "method": "Quenched from the melt with the learned potential PET-MAD, which also gave the vibrations, and relaxed with its cell in r²SCAN (our DFT code). The gap with vibrations is from one snapshot, so its difference from the gap at rest is noisy. A gap is at Γ. It passes over one filled level for every 20 anions, and up to as many empty ones that are spread over fewer than ten atoms. Our DFT code is version 0.2.0, and VASP is version 6.6.1, in our patched build r10. PET-MAD gives forces in two ways, as the gradient of its energy and by a quicker direct prediction, which needn't agree with it. This cell was quenched with the gradient, and the glasses in the method's own check against measurements with the direct forces. The optical permittivity is from r²SCAN in VASP.", "check_against_measurements": {"summary": "Barriers for holes were compared with 18 photoemission values from three groups, mostly of simple oxides on GaN. A change of insulator within one group's values was 0.63 eV off, against 1.03 eV for predicting no change, but among the metal oxides alone it was hardly better than predicting no change. Barriers for electrons failed the same check (1.6 eV off, no better than no change), and oxynitrides, the interface's own dipole and the other properties are unchecked.", "properties": {"barrier for holes": {"bar": "missed, with an error in a change of 0.63 eV, where 0.5 was allowed and predicting no change gives 1.03", "least_change_taken_as_resolved": "0.65 eV"}}, "failed": {"barrier for electrons": "an error in a change of 1.63 eV, against a bar of 0.50 and 1.60 for predicting no change"}}, "known_limit": "Against 12 measured cases on GaN and SiC, ten of this method's conduction edges were within about 0.8 eV, as often high as low. MgO's was about 3 eV too low, and that of an oxide of Al and Ti 1.5 eV too high. So a change in the barrier for electrons between insulators was no better than predicting none. Where our DFT code holds a lanthanide's 4f shell in the core, it uses pslibrary's PAW files with an added f projector. That projector was set by agreement with VASP, so a repeat in VASP isn't wholly independent.", "caveats": ["The learned potential treated Pr as La. DFT has Pr with its 4f shell in the core, so the edges leave out any 4f levels.", "By our own rule, a cell is partly crystallised if its cations' strongest Bragg peak is over half a perfect crystal's. Glassy ones have 0.15 to 0.4 of it, and some lie between.", "The hybrid's gaps of these glasses can miss those of real films by about 2 eV either way. Silica's is 9.9 eV against a measured 8.9 (Afanas'ev and Stesmans, 2000), and MgO's barriers on GaN are 2.3 eV for holes and 0.1 for electrons, against a measured 1.2 and 2.8 (Supardan and colleagues, 2019)."], "quench_ps": 14.1, "partly_crystallised": false, "density_g_cm3": 3.556, "optical_permittivity_zz": 2.905, "gap_ev": {"r2scan": 4.389, "hse06": 5.447, "dielectric_dependent_pbe0": 7.11, "dielectric_dependent_pbe0_with_vibrations": 6.897}, "cations": {"Al": {"anions_around": 4.535, "median_bond_angstrom": 1.805}, "Pr": {"anions_around": 7.4, "median_bond_angstrom": 2.482}}, "largest_force_left_ev_angstrom": 0.035, "structure_from_learned_potential": {"lattice_angstrom": [[11.24, 0.0, 0.0], [0.0, 11.24, 0.0], [0.0, 0.0, 11.24]], "sites_fractional": [["O", 0.6271, 0.8868, 0.1373], ["Al", 0.3416, 0.5731, 0.6589], ["Al", 0.9145, 0.9796, 0.7671], ["Al", 0.9737, 0.7665, 0.9585], ["Al", 0.6683, 0.8344, 0.467], ["O", 0.5257, 0.897, 0.4742], ["O", 0.779, 0.5082, 0.6212], ["O", 0.9957, 0.8363, 0.8112], ["O", 0.988, 0.4644, 0.7101], ["Al", 0.0759, 0.5148, 0.0993], ["O", 0.049, 0.7407, 0.6004], ["Al", 0.0734, 0.0418, 0.5126], ["O", 0.4209, 0.2113, 0.5858], ["O", 0.5533, 0.3108, 0.9303], ["Al", 0.8652, 0.209, 0.8425], ["Al", 0.1093, 0.8459, 0.6946], ["O", 0.6679, 0.5242, 0.9414], ["Al", 0.5397, 0.7557, 0.0921], ["O", 0.7791, 0.3617, 0.8211], ["Al", 0.2761, 0.5714, 0.9589], ["O", 0.6225, 0.3288, 0.6163], ["O", 0.1228, 0.4854, 0.9248], ["O", 0.9878, 0.3051, 0.8848], ["O", 0.0487, 0.6732, 0.0648], ["O", 0.996, 0.4994, 0.2379], ["O", 0.9453, 0.7461, 0.3189], ["Al", 0.6845, 0.4375, 0.7186], ["O", 0.8398, 0.9442, 0.2361], ["Al", 0.1383, 0.3131, 0.9466], ["O", 0.3536, 0.5917, 0.8113], ["O", 0.4333, 0.3416, 0.1718], ["O", 0.4446, 0.1116, 0.9816], ["Al", 0.9073, 0.4397, 0.5675], ["O", 0.2951, 0.875, 0.4584], ["O", 0.852, 0.1237, 0.7008], ["O", 0.2048, 0.2924, 0.7194], ["O", 0.1012, 0.3459, 0.098], ["O", 0.7039, 0.7687, 0.329], ["Al", 0.533, 0.9988, 0.0681], ["Al", 0.3115, 0.1552, 0.9133], ["O", 0.4841, 0.6893, 0.2265], ["O", 0.6792, 0.1392, 0.5128], ["Al", 0.5876, 0.1543, 0.9049], ["Al", 0.4802, 0.2221, 0.2572], ["Al", 0.5531, 0.6043, 0.563], ["Pr", 0.37, 0.8628, 0.8717], ["Al", 0.9692, 0.2664, 0.4113], ["Al", 0.7836, 0.6187, 0.004], ["Al", 0.6414, 0.6258, 0.2885], ["O", 0.435, 0.4738, 0.5819], ["O", 0.599, 0.111, 0.753], ["O", 0.2582, 0.7277, 0.9764], ["O", 0.2625, 0.8451, 0.6928], ["Al", 0.1203, 0.3977, 0.6524], ["O", 0.5822, 0.5562, 0.7309], ["O", 0.6149, 0.9902, 0.9311], ["Al", 0.2507, 0.2076, 0.3906], ["Al", 0.7623, 0.8154, 0.1757], ["O", 0.8312, 0.3354, 0.4682], ["O", 0.3621, 0.1314, 0.3134], ["O", 0.04, 0.3475, 0.5271], ["O", 0.4278, 0.5159, 0.9964], ["Al", 0.0503, 0.0418, 0.0017], ["Al", 0.0461, 0.2396, 0.1902], ["O", 0.1649, 0.1408, 0.9632], ["Al", 0.4375, 0.3473, 0.4982], ["Al", 0.1738, 0.8134, 0.3758], ["O", 0.9939, 0.1109, 0.1272], ["O", 0.562, 0.5592, 0.4087], ["O", 0.8932, 0.627, 0.8719], ["O", 0.7734, 0.9055, 0.7404], ["Pr", 0.3471, 0.5392, 0.284], ["O", 0.7285, 0.3434, 0.1239], ["Al", 0.7008, 0.3667, 0.9694], ["O", 0.7808, 0.5323, 0.2918], ["Al", 0.2816, 0.1733, 0.6581], ["Al", 0.8155, 0.0727, 0.5545], ["O", 0.5298, 0.7297, 0.9372], ["Pr", 0.4173, 0.917, 0.2967], ["Pr", 0.7834, 0.1279, 0.1506], ["O", 0.2226, 0.8254, 0.2288], ["O", 0.4205, 0.89, 0.0819], ["Al", 0.1037, 0.6204, 0.5222], ["O", 0.3096, 0.3504, 0.4104], ["Al", 0.9594, 0.471, 0.8715], ["Al", 0.6843, 0.2975, 0.4716], ["O", 0.185, 0.6577, 0.3985], ["Al", 0.4302, 0.3628, 0.0188], ["O", 0.5663, 0.1087, 0.1855], ["Al", 0.5206, 0.5831, 0.8801], ["O", 0.961, 0.5635, 0.4824], ["O", 0.669, 0.7175, 0.568], ["O", 0.0614, 0.9259, 0.4075], ["O", 0.6831, 0.6639, 0.1305], ["Al", 0.6286, 0.9509, 0.7782], ["O", 0.1083, 0.2188, 0.3303], ["O", 0.2326, 0.545, 0.1209], ["Al", 0.1664, 0.7766, 0.0929], ["O", 0.9068, 0.2839, 0.2587], ["O", 0.9409, 0.12, 0.4695], ["O", 0.5507, 0.2969, 0.3887], ["O", 0.0376, 0.9827, 0.6531], ["Al", 0.9212, 0.5973, 0.3325], ["O", 0.3186, 0.0837, 0.7767], ["O", 0.7415, 0.1907, 0.9494], ["Al", 0.5688, 0.1786, 0.623], ["O", 0.8352, 0.7767, 0.0328], ["O", 0.5026, 0.8902, 0.7098], ["Al", 0.9111, 0.8888, 0.3623], ["O", 0.9358, 0.0639, 0.8967], ["O", 0.2052, 0.1269, 0.5246], ["O", 0.1961, 0.5313, 0.6133], ["Al", 0.4014, 0.8469, 0.5829], ["O", 0.8074, 0.9226, 0.489], ["Pr", 0.846, 0.7018, 0.6745], ["Al", 0.8486, 0.4259, 0.1888], ["O", 0.889, 0.4874, 0.0377], ["O", 0.0785, 0.8901, 0.0198], ["O", 0.4176, 0.6902, 0.5848], ["O", 0.3028, 0.3104, 0.942]]}, "structure_after_r2scan": {"lattice_angstrom": [[11.123, 0.043, -0.045], [0.043, 11.239, -0.242], [-0.045, -0.242, 11.274]], "sites_fractional": [["O", 0.6268, 0.888, 0.142], ["Al", 0.3439, 0.5731, 0.6589], ["Al", 0.9144, 0.9764, 0.7656], ["Al", 0.972, 0.7682, 0.9608], ["Al", 0.6669, 0.8373, 0.4791], ["O", 0.5268, 0.9077, 0.496], ["O", 0.7735, 0.5054, 0.6145], ["O", 0.9959, 0.8342, 0.813], ["O", 0.9861, 0.4678, 0.7046], ["Al", 0.0706, 0.5187, 0.0965], ["O", 0.0472, 0.7383, 0.6019], ["Al", 0.0765, 0.0346, 0.5163], ["O", 0.4228, 0.2096, 0.5829], ["O", 0.5528, 0.309, 0.932], ["Al", 0.8698, 0.208, 0.8384], ["Al", 0.1099, 0.8432, 0.6985], ["O", 0.6641, 0.5242, 0.9461], ["Al", 0.5394, 0.7572, 0.0949], ["O", 0.788, 0.3728, 0.8217], ["Al", 0.2735, 0.5697, 0.9595], ["O", 0.626, 0.3211, 0.624], ["O", 0.1203, 0.485, 0.9242], ["O", 0.992, 0.3036, 0.8759], ["O", 0.0477, 0.6775, 0.0662], ["O", 0.9924, 0.5057, 0.2361], ["O", 0.9087, 0.7508, 0.2983], ["Al", 0.6864, 0.4397, 0.719], ["O", 0.8336, 0.9575, 0.2451], ["Al", 0.1386, 0.3154, 0.9444], ["O", 0.3529, 0.5863, 0.8119], ["O", 0.4307, 0.344, 0.1735], ["O", 0.4452, 0.1054, 0.9756], ["Al", 0.9058, 0.4414, 0.5589], ["O", 0.3012, 0.8721, 0.464], ["O", 0.8517, 0.1198, 0.6998], ["O", 0.2074, 0.2967, 0.7119], ["O", 0.0985, 0.3479, 0.0952], ["O", 0.6808, 0.7797, 0.3341], ["Al", 0.5361, 1.0, 0.0706], ["Al", 0.3135, 0.1546, 0.9078], ["O", 0.478, 0.6901, 0.2232], ["O", 0.6794, 0.1349, 0.5104], ["Al", 0.5893, 0.1529, 0.9052], ["Al", 0.4807, 0.2244, 0.2557], ["Al", 0.5551, 0.6036, 0.5615], ["Pr", 0.3691, 0.862, 0.8798], ["Al", 0.971, 0.2599, 0.4072], ["Al", 0.782, 0.6214, 0.0062], ["Al", 0.6338, 0.6309, 0.2886], ["O", 0.4411, 0.473, 0.5815], ["O", 0.5971, 0.1024, 0.7529], ["O", 0.2584, 0.7263, 0.9767], ["O", 0.2635, 0.8417, 0.6985], ["Al", 0.1213, 0.4008, 0.6477], ["O", 0.5849, 0.5598, 0.7346], ["O", 0.6292, 0.9955, 0.9391], ["Al", 0.2523, 0.2016, 0.388], ["Al", 0.7657, 0.8166, 0.1865], ["O", 0.8309, 0.3275, 0.4663], ["O", 0.3678, 0.1271, 0.3095], ["O", 0.0421, 0.3528, 0.5179], ["O", 0.4267, 0.5163, 0.9971], ["Al", 0.0545, 0.0414, 0.9977], ["Al", 0.0491, 0.2425, 0.1867], ["O", 0.1674, 0.1389, 0.9584], ["Al", 0.4362, 0.3433, 0.4989], ["Al", 0.1833, 0.812, 0.3778], ["O", 0.9974, 0.112, 0.123], ["O", 0.5522, 0.5647, 0.4036], ["O", 0.8885, 0.626, 0.8724], ["O", 0.7753, 0.8986, 0.7425], ["Pr", 0.3474, 0.536, 0.2843], ["O", 0.73, 0.3429, 0.1205], ["Al", 0.7027, 0.3685, 0.9681], ["O", 0.773, 0.5333, 0.2929], ["Al", 0.2836, 0.1735, 0.6539], ["Al", 0.8182, 0.0734, 0.5518], ["O", 0.5285, 0.7305, 0.9403], ["Pr", 0.4287, 0.9128, 0.3045], ["Pr", 0.7877, 0.13, 0.1376], ["O", 0.2282, 0.8274, 0.2324], ["O", 0.4192, 0.8964, 0.0872], ["Al", 0.103, 0.619, 0.5184], ["O", 0.3088, 0.3462, 0.4095], ["Al", 0.9503, 0.4665, 0.8655], ["Al", 0.6834, 0.2919, 0.4763], ["O", 0.1798, 0.6569, 0.3938], ["Al", 0.4303, 0.3652, 0.0207], ["O", 0.5736, 0.118, 0.1797], ["Al", 0.518, 0.5823, 0.8814], ["O", 0.9545, 0.569, 0.4784], ["O", 0.6715, 0.7162, 0.5693], ["O", 0.0609, 0.9142, 0.4108], ["O", 0.6842, 0.6673, 0.1348], ["Al", 0.6313, 0.9459, 0.7852], ["O", 0.1102, 0.2144, 0.3249], ["O", 0.2301, 0.548, 0.1203], ["Al", 0.1689, 0.778, 0.0952], ["O", 0.9086, 0.2864, 0.2562], ["O", 0.9461, 0.1161, 0.4697], ["O", 0.5514, 0.2965, 0.3901], ["O", 0.0405, 0.9801, 0.656], ["Al", 0.9119, 0.6027, 0.3305], ["O", 0.3202, 0.0845, 0.7687], ["O", 0.7454, 0.1985, 0.9393], ["Al", 0.5701, 0.1709, 0.6245], ["O", 0.8332, 0.7804, 0.0359], ["O", 0.5036, 0.8785, 0.7256], ["Al", 0.9078, 0.8944, 0.3631], ["O", 0.9369, 0.0642, 0.8952], ["O", 0.2063, 0.123, 0.5196], ["O", 0.1974, 0.5324, 0.6078], ["Al", 0.4032, 0.8467, 0.5935], ["O", 0.8103, 0.921, 0.4943], ["Pr", 0.849, 0.6973, 0.6781], ["Al", 0.8469, 0.4275, 0.1886], ["O", 0.8881, 0.4892, 0.037], ["O", 0.0818, 0.8911, 0.0211], ["O", 0.4179, 0.6891, 0.5877], ["O", 0.3032, 0.3098, 0.9415]]}, "run_times": ["r²SCAN and HSE06 on the channel's crystal in our DFT code (8 atoms): 8 s on 16 vCPUs (Intel Xeon).", "melt and quench of the insulator on the channel with PET-MAD, 10 runs (290 atoms): 682 to 1,990 s each on 16 vCPUs (AMD EPYC, Intel Xeon).", "r²SCAN relaxation of the stack in our DFT code, 10 runs (386 atoms): 260 to 548 s each on 16 vCPUs (Intel Xeon).", "melt, quench and vibrations of the glass with PET-MAD, on its energy's gradient, 6 runs (120 atoms): 4,096 to 5,014 s each on 4 vCPUs (AMD EPYC).", "r²SCAN relaxation of the glass in our DFT code, 6 runs (120 atoms): 87 to 189 s each on 16 vCPUs (AMD EPYC, Intel Xeon).", "levels of the glass in our DFT code, once with HSE06 and twice with dielectric-dependent PBE0, 6 runs (120 atoms): 158 to 333 s each on 16 vCPUs (AMD EPYC, Intel Xeon)."]}